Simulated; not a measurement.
{"material": "amorphous Hf₀.₉Si₀.₁O₂ on InAs", "family": "amorphous insulators on silicon, germanium and other cubic channels", "design": {"channel": "InAs", "host": "Hf", "guest": "Si", "share": 0.1, "nitrogen": 0}, "what": "one cell of amorphous Hf₀.₉Si₀.₁O₂", "formula": "Hf30O66Si3", "method": "Quenched from the melt with the learned potential PET-MAD, which also gave the vibrations, and relaxed with its cell in r²SCAN (our DFT code). The gap with vibrations is from one snapshot, so its difference from the gap at rest is noisy. A gap is at Γ. It passes over one filled level for every 20 anions, and up to as many empty ones that are spread over fewer than ten atoms. The optical permittivity is from r²SCAN in VASP.", "check_against_measurements": {"summary": "This method failed its check, against internal photoemission from one group on 12 channels and photoemission from seven groups on silicon. Between channels, a change in the insulator's conduction edge over the channel's valence edge was 0.68 eV off (root mean square), where 0.5 was allowed and predicting no change gives 0.70. A change of insulator was 0.69 eV off for electrons, against 0.64, and 0.87 for holes, against 0.92. Without silica, both were about twice as far off as predicting no change. Against internal photoemission, the conduction edges of insulators other than silica lay 0.5 eV too low on silicon, on average, and 0.5 eV too high on germanium. Barriers for holes were 0.7 eV too high on average, and Al₂O₃'s and HfO₂'s on silicon 0.9 to 2.3 eV too high. Nine of the alloy channels weren't compared, SiGe among them. The channel's gap, which the barrier for electrons subtracts, is unchecked, as are the density, the permittivity and the bonds.", "properties": {}}, "caveats": ["By our own rule, a cell is partly crystallised if its cations' strongest Bragg peak is over half a perfect crystal's. Glassy ones have 0.15 to 0.4 of it, and some lie between.", "The hybrid's gaps of these glasses can miss those of real films by about 2 eV either way. Silica's is 9.9 eV against a measured 8.9 (Afanas'ev and Stesmans, 2000)."], "quench_ps": 13.8, "partly_crystallised": false, "density_g_cm3": 7.802, "optical_permittivity_zz": 3.633, "gap_ev": {"r2scan": 4.929, "hse06": 6.031, "dielectric_dependent_pbe0": 7.033, "dielectric_dependent_pbe0_with_vibrations": 6.776}, "cations": {"Hf": {"anions_around": 6.133, "median_bond_angstrom": 2.09}, "Si": {"anions_around": 4.0, "median_bond_angstrom": 1.627}}, "largest_force_left_ev_angstrom": 0.046, "structure_from_learned_potential": {"lattice_angstrom": [[11.139, 0.0, 0.0], [0.0, 11.139, 0.0], [0.0, 0.0, 11.139]], "sites_fractional": [["O", 0.7815, 0.9527, 0.2506], ["Hf", 0.1952, 0.0774, 0.8879], ["Hf", 0.1586, 0.1368, 0.182], ["O", 0.4902, 0.6724, 0.3545], ["O", 0.1086, 0.3414, 0.4555], ["O", 0.7911, 0.2147, 0.7337], ["O", 0.8877, 0.4226, 0.3193], ["Hf", 0.3431, 0.1294, 0.4494], ["O", 0.5313, 0.3684, 0.6115], ["O", 0.463, 0.5208, 0.7484], ["Hf", 0.246, 0.4615, 0.4701], ["O", 0.8224, 0.3045, 0.1238], ["O", 0.6123, 0.6058, 0.1348], ["O", 0.2887, 0.7729, 0.2733], ["O", 0.2266, 0.3487, 0.7547], ["Hf", 0.1975, 0.9485, 0.6335], ["O", 0.4874, 0.7752, 0.5707], ["O", 0.8257, 0.8796, 0.8046], ["Hf", 0.9676, 0.2665, 0.3728], ["O", 0.7845, 0.3739, 0.5807], ["O", 0.2659, 0.5724, 0.8699], ["Hf", 0.1362, 0.2474, 0.622], ["O", 0.6263, 0.1244, 0.2458], ["O", 0.8791, 0.9835, 0.4536], ["Hf", 0.9552, 0.4274, 0.1217], ["O", 0.1126, 0.1044, 0.7304], ["O", 0.177, 0.0955, 0.5174], ["O", 0.0628, 0.6591, 0.7847], ["Hf", 0.4073, 0.3297, 0.7624], ["O", 0.779, 0.2207, 0.3896], ["Hf", 0.3444, 0.7478, 0.4496], ["Si", 0.5126, 0.5155, 0.6098], ["O", 0.3356, 0.1857, 0.8545], ["O", 0.188, 0.6301, 0.4202], ["O", 0.559, 0.9216, 0.7662], ["O", 0.9249, 0.5938, 0.5231], ["O", 0.238, 0.7726, 0.6017], ["Hf", 0.6757, 0.8346, 0.8797], ["O", 0.9437, 0.7754, 0.2019], ["O", 0.5093, 0.1663, 0.0192], ["O", 0.6351, 0.5742, 0.556], ["Hf", 0.8527, 0.9221, 0.6357], ["Hf", 0.1153, 0.4848, 0.8052], ["O", 0.3482, 0.9416, 0.4783], ["O", 0.5292, 0.352, 0.1564], ["Hf", 0.631, 0.9767, 0.1349], ["Hf", 0.6903, 0.2948, 0.2384], ["O", 0.3293, 0.9982, 0.9895], ["Hf", 0.1896, 0.739, 0.8933], ["Si", 0.4481, 0.2919, 0.0487], ["O", 0.0067, 0.1126, 0.2874], ["Hf", 0.7757, 0.6883, 0.162], ["O", 0.5948, 0.9129, 0.4182], ["O", 0.3194, 0.4482, 0.3013], ["Hf", 0.7909, 0.5094, 0.4504], ["O", 0.6366, 0.4369, 0.341], ["O", 0.0893, 0.5435, 0.2066], ["O", 0.1808, 0.9024, 0.8209], ["O", 0.9935, 0.3585, 0.728], ["O", 0.3637, 0.0121, 0.6981], ["Hf", 0.4483, 0.5943, 0.9283], ["Hf", 0.5017, 0.5277, 0.2429], ["O", 0.5971, 0.6755, 0.8816], ["Hf", 0.647, 0.2234, 0.6212], ["O", 0.7009, 0.0432, 0.5933], ["Hf", 0.6322, 0.7415, 0.4597], ["O", 0.4566, 0.387, 0.9318], ["Hf", 0.2292, 0.4415, 0.1409], ["Hf", 0.1139, 0.7145, 0.2504], ["O", 0.7512, 0.6608, 0.3449], ["Hf", 0.3173, 0.8632, 0.1149], ["Hf", 0.0702, 0.6871, 0.5705], ["Hf", 0.5103, 0.9542, 0.5952], ["O", 0.5222, 0.1314, 0.5017], ["O", 0.0866, 0.4375, 0.9902], ["O", 0.0558, 0.8093, 0.4007], ["O", 0.375, 0.5433, 0.0978], ["Hf", 0.9648, 0.9311, 0.301], ["O", 0.7543, 0.7947, 0.5788], ["O", 0.148, 0.952, 0.1966], ["Hf", 0.4726, 0.0566, 0.8722], ["O", 0.1513, 0.5233, 0.6199], ["O", 0.3072, 0.1453, 0.2842], ["O", 0.0874, 0.3115, 0.2123], ["O", 0.3964, 0.5496, 0.5276], ["Hf", 0.7158, 0.0455, 0.398], ["O", 0.0973, 0.1348, 0.0152], ["O", 0.1606, 0.7511, 0.0667], ["O", 0.4826, 0.8976, 0.1692], ["O", 0.3113, 0.288, 0.5521], ["O", 0.5381, 0.1913, 0.7572], ["O", 0.368, 0.7591, 0.963], ["O", 0.8616, 0.5661, 0.0754], ["Si", 0.8828, 0.2958, 0.6592], ["O", 0.6241, 0.994, 0.959], ["O", 0.9564, 0.216, 0.558], ["O", 0.7201, 0.8235, 0.061], ["O", 0.3054, 0.2855, 0.0877], ["O", 0.0249, 0.866, 0.6271]]}, "structure_after_r2scan": {"lattice_angstrom": [[10.863, -0.255, 0.115], [-0.255, 11.593, -0.028], [0.115, -0.028, 10.983]], "sites_fractional": [["O", 0.7992, 0.9693, 0.2417], ["Hf", 0.1867, 0.0675, 0.8918], ["Hf", 0.163, 0.1508, 0.1842], ["O", 0.4789, 0.6675, 0.3571], ["O", 0.1249, 0.3326, 0.4656], ["O", 0.7827, 0.2289, 0.7322], ["O", 0.8903, 0.417, 0.321], ["Hf", 0.3475, 0.1207, 0.4526], ["O", 0.5516, 0.3639, 0.6091], ["O", 0.4771, 0.5094, 0.7521], ["Hf", 0.2389, 0.4757, 0.4703], ["O", 0.8079, 0.3082, 0.1239], ["O", 0.603, 0.6028, 0.123], ["O", 0.2818, 0.7713, 0.2609], ["O", 0.2331, 0.3596, 0.7485], ["Hf", 0.1903, 0.9447, 0.6331], ["O", 0.4789, 0.7779, 0.5657], ["O", 0.8258, 0.8956, 0.8121], ["Hf", 0.9703, 0.2698, 0.3809], ["O", 0.8133, 0.3858, 0.5738], ["O", 0.2718, 0.5806, 0.8643], ["Hf", 0.1445, 0.2339, 0.6309], ["O", 0.6296, 0.1197, 0.2441], ["O", 0.8865, 0.9795, 0.4547], ["Hf", 0.9459, 0.4289, 0.1259], ["O", 0.1034, 0.0926, 0.7341], ["O", 0.1738, 0.0852, 0.5185], ["O", 0.0612, 0.6541, 0.7876], ["Hf", 0.411, 0.3193, 0.7558], ["O", 0.7688, 0.2218, 0.4051], ["Hf", 0.3366, 0.764, 0.4381], ["Si", 0.523, 0.5019, 0.6118], ["O", 0.3245, 0.1806, 0.8458], ["O", 0.1877, 0.6339, 0.422], ["O", 0.5543, 0.9248, 0.7681], ["O", 0.9247, 0.6131, 0.5], ["O", 0.2352, 0.7768, 0.5998], ["Hf", 0.669, 0.8438, 0.881], ["O", 0.9379, 0.7784, 0.2087], ["O", 0.5058, 0.1774, 0.0093], ["O", 0.641, 0.5748, 0.5556], ["Hf", 0.8496, 0.9237, 0.6365], ["Hf", 0.1208, 0.4854, 0.8053], ["O", 0.3511, 0.9406, 0.4662], ["O", 0.523, 0.351, 0.1598], ["Hf", 0.6383, 0.9741, 0.1381], ["Hf", 0.6775, 0.2898, 0.2439], ["O", 0.3299, 0.998, 0.9822], ["Hf", 0.1927, 0.7397, 0.8927], ["Si", 0.4441, 0.2944, 0.046], ["O", 0.012, 0.1212, 0.3], ["Hf", 0.7699, 0.6875, 0.1553], ["O", 0.6093, 0.9038, 0.4129], ["O", 0.3152, 0.4515, 0.3007], ["Hf", 0.7912, 0.5108, 0.4445], ["O", 0.6342, 0.4368, 0.3408], ["O", 0.0871, 0.5411, 0.2096], ["O", 0.1759, 0.8968, 0.822], ["O", 0.0017, 0.3519, 0.7392], ["O", 0.363, 0.008, 0.6888], ["Hf", 0.453, 0.5925, 0.929], ["Hf", 0.497, 0.5247, 0.2468], ["O", 0.5989, 0.6845, 0.8742], ["Hf", 0.6531, 0.2198, 0.6059], ["O", 0.7055, 0.0405, 0.5951], ["Hf", 0.6297, 0.7373, 0.4621], ["O", 0.4522, 0.3857, 0.9308], ["Hf", 0.2231, 0.4394, 0.1387], ["Hf", 0.1032, 0.7091, 0.249], ["O", 0.7408, 0.6573, 0.3366], ["Hf", 0.3149, 0.8704, 0.1119], ["Hf", 0.067, 0.6867, 0.5845], ["Hf", 0.5146, 0.9502, 0.5928], ["O", 0.5335, 0.1179, 0.4911], ["O", 0.0854, 0.4385, 0.9923], ["O", 0.0743, 0.821, 0.3945], ["O", 0.3722, 0.54, 0.0966], ["Hf", 0.9813, 0.9364, 0.299], ["O", 0.7412, 0.7979, 0.5915], ["O", 0.1552, 0.9692, 0.1946], ["Hf", 0.4742, 0.0631, 0.8689], ["O", 0.1389, 0.5277, 0.6201], ["O", 0.3119, 0.1601, 0.2904], ["O", 0.0821, 0.3151, 0.2149], ["O", 0.402, 0.5167, 0.5321], ["Hf", 0.7247, 0.0436, 0.3955], ["O", 0.0927, 0.1328, 0.0198], ["O", 0.1473, 0.7574, 0.0647], ["O", 0.4776, 0.907, 0.1777], ["O", 0.3291, 0.2536, 0.5772], ["O", 0.5366, 0.1851, 0.744], ["O", 0.3702, 0.7595, 0.9686], ["O", 0.8612, 0.5653, 0.0815], ["Si", 0.8892, 0.3014, 0.6616], ["O", 0.6207, 0.999, 0.9643], ["O", 0.9586, 0.2136, 0.5651], ["O", 0.713, 0.8239, 0.0642], ["O", 0.2971, 0.2852, 0.0894], ["O", 0.017, 0.8559, 0.6311]]}, "run_times": ["r²SCAN and HSE06 on the channel's crystal in our DFT code (8 atoms): 52 s on 16 vCPUs (AMD EPYC).", "melt, quench and vibrations of the glass with PET-MAD, 6 runs (99 atoms): 1,576 to 2,757 s each on 4 vCPUs (AMD EPYC).", "r²SCAN relaxation of the glass in our DFT code, 6 runs (99 atoms): 158 to 299 s each on 16 vCPUs (AMD EPYC, Intel Xeon).", "levels of the glass in our DFT code, once with HSE06 and twice with dielectric-dependent PBE0, 6 runs (99 atoms): 419 to 753 s each on 16 vCPUs (AMD EPYC, Intel Xeon).", "melt and quench of the insulator on the channel with PET-MAD, 10 runs (250 atoms): 681 to 1,716 s each on 16 vCPUs (AMD EPYC, Intel Xeon).", "r²SCAN relaxation of the stack in our DFT code, 10 runs (250 atoms): 409 to 1,880 s each on 16 vCPUs (AMD EPYC, Intel Xeon)."]}